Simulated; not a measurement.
{"subject": "BP with C on 1.56% of the P sites (6.7×10²⁰ cm⁻³)", "series": ["Dopants on 1.56% of the P sites of BP (6.7×10²⁰ cm⁻³)", "C on P in BP"], "host": {"name": "BP", "space_group": "F-43m", "conventional_vectors_ang": {"a": [4.536, 0.0, 0.0], "b": [0.0, 4.536, 0.0], "c": [0.0, 0.0, 4.536]}, "about": "Its lattice was relaxed beforehand in our DFT code, with r²SCAN.", "conduction_edge_at": "0.82 of the way from Γ to X", "valence_edge_at": "Γ"}, "cell": {"about": "One neutral dopant in a periodic cell with the undoped lattice, so the dopants form an ordered array, all of them substitutional, with no pairs, clusters or compensating defects. It doesn't show whether so much can be dissolved, or how much of it would be active in a real sample. In particular, one neutral dopant can't form a negative DX centre by taking another's electron.", "formula": "B64P63C", "nearest_dopants_apart_ang": 12.8, "vectors_ang": [[0.0, 9.072, 9.072], [9.072, 0.0, 9.072], [9.072, 9.072, 0.0]]}, "structure": {"method": "r²SCAN in VASP 6.6.1 (our patched build), on a k-mesh of 3×3×3, through Γ, with our own optimiser. PBEsol first relaxed 6 starts with no symmetry in a cell of 64 atoms: the dopant on its site, with its neighbours moved out or in, with a bond broken in either of two ways, and shaken. r²SCAN then relaxed the lowest few there, each with the symmetry that it nearly had, and the best once more with no symmetry and a bond stretched. The lowest, and up to three others that might be lower at this concentration, were then relaxed in this cell. A form with less symmetry is taken only if it's lower by about 0.03 eV. In r²SCAN, a dopant whose valence differs from the replaced atom's began with a moment, and unless one is given lost it, or was lower without it. A hybrid's own relaxation, which wasn't run, might trap a carrier that this leaves free.", "site": "P site, beside 4 B", "point_group": "-43m", "keeps_the_site's_symmetry": true, "dopant's_move_ang": 0.0, "bonds_ang": ["B 1.721", "B 1.721", "B 1.721", "B 1.721"], "the_replaced_atom's_bonds_ang": ["B 1.964", "B 1.964", "B 1.964", "B 1.964"], "atoms_near_the_dopant_ang": ["C 0.000 0.000 0.000", "B 0.993 0.993 -0.993", "B -0.993 -0.993 -0.993", "B 0.993 -0.993 0.993", "B -0.993 0.993 0.993", "P 2.231 2.231 0.003", "P -2.231 -2.231 0.003", "P 2.231 0.003 2.231", "P -0.003 -2.231 2.231", "P -2.231 0.003 -2.231", "P -0.003 2.231 -2.231", "P 0.003 2.231 2.231", "P -2.231 -0.003 2.231", "P -2.231 2.231 -0.003", "P 0.003 -2.231 -2.231", "P 2.231 -0.003 -2.231", "P 2.231 -2.231 -0.003", "B 1.137 -1.137 -3.396", "B 3.396 -1.137 -1.137", "B 1.137 -3.396 -1.137", "B 3.396 1.137 1.137", "B -1.137 -3.396 1.137", "B -1.137 1.137 -3.396", "B 1.137 3.396 1.137", "B -3.396 -1.137 1.137", "B -1.137 -1.137 3.396", "B 1.137 1.137 3.396", "B -1.137 3.396 -1.137", "B -3.396 1.137 -1.137"]}, "lattice_strain": {"method": "r²SCAN in VASP 6.6.1 (our patched build): the doped cell's stress, less the undoped cell's and corrected for the plane waves' cutoff and the forces left on its atoms, over the host's stiffness. This is the strain that would free the cell, to first order, averaged over the dopant's orientations. It includes the free carriers' own effect. The bands below are at the undoped lattice, and the gap's further change is the undoped host's under this strain, in r²SCAN.", "known_error": "Against measured lattices, for 17 dopants in Si, Ge, diamond, GaAs, GaSb and two oxides, the median error in the strain over the dopants' density was 0.25 Å³, or 9%, with every sign right, which passed our check. In those oxides, Nb's in SrTiO₃ was 1% too large, and Sn's in In₂O₃ 37% too small. It has no layered host.", "mean_linear_strain_percent": -0.25, "linear_strain_over_the_dopants'_density_ang3": -3.74, "gap's_further_change_eV": -0.01}, "bands": {"method": "Each method is a self-consistent run in VASP 6.6.1 (our patched build) on the structure above, with a Gaussian smearing of 0.08 eV and no spin–orbit coupling. Our own script unfolds its orbitals by projecting them on the host's Bloch states. A doped cell's band edge is where most of the weight of the host's edge state has gone, so the dopant's own states may lie in the gap beyond it. Where the dopant splits degenerate states, an edge or valley is the mean of those that fold onto one k-point of the cell. Changes are from the same cell with no dopant, and an edge's own shift is against the mean potential at the cores of the host's atoms beyond the dopant's neighbours. A share on an atom is that of the weight within all the atoms' spheres. Carriers count as free where over half of their orbital (or 35%, if that gives a whole number of them) lies on the host's few states nearest the edge, or nearly all on its nearest dozen, and the edge itself holds some. Two filled orbitals that share one such state evenly count as one. The plane waves reach 430 eV, with the PAW files B_GW, C_GW and P_GW. The undoped host's Fermi surface for that many carriers comes from fine k-meshes of its primitive cell, in the same method, at 0 K, and gives the rigid bands' values. The unfolded band's shift and slope at 4 pairs of k-points then give the values with the dopant, and those with the same carriers in a uniform background in its place. Those points lie away from the array's Bragg planes, on HSE06's surface for the nearest of 0.5, 1, 2 or 3 carriers in the cell. An ordered array also slows an orbital just by mixing in the host's states that it folds nearby, as a random alloy wouldn't. So the slope is divided by that which the same mixture of up to 14 of the nearest would have in the rigid bands. The Fermi level and the edges keep the array's repulsion between those states, except among nearly level ones, whose mean is taken. The optical mass is ne²/ε₀ωp², with ωp unscreened, so a measured plasma edge lies lower by about √ε∞. It has no enhancement by phonons. None of these functionals has the carriers' dynamical screening, which narrows a real doped crystal's gap, and only the hybrid has part of their exchange. The array folds host states near the valence edge onto each other, and the dopant's self-consistent potential mixes them. The scattering potential is the root-mean-square matrix element between those that first become nearly level, about 0.33 eV from the edge and 0.60 Å⁻¹ apart, times the cell's volume. Where a second band is nearly level at the same wavevector, the mean includes the element with it too, which may be zero by symmetry. In the Born approximation the rate of scattering between them goes as its square. It isn't a mobility, and says nothing of scattering between other states. It's left out where the dopant mixes them strongly with further levels.", "known_error": "The masses missed our check against measured plasma energies: for 10 pairs of host and dopant, HSE06's median error was 32%, and the meta-GGAs' 19 to 34%. In HSE06, Mo in In₂O₃ got no mass, and counts as a miss. P in Ge was within 1%, Sn in In₂O₃ about 10% too light, C in GaAs 45% too heavy, and Nb in SrTiO₃ 65% too light. Two labs' masses for Al in ZnO themselves differ by a factor of 1.8. The rise of the absorption edge, or of the Fermi level over the valence edge, missed our check: for 10 donors in oxides and GaN, HSE06's was always above the measured one, by a median of 0.24 eV, or 82%, and the meta-GGAs' by 0.23 to 0.29 eV. It had the right order in 39 of the 41 pairs of one lab's samples that differ by over 0.05 eV. The gap's narrowing by carriers missed our check: for Si in β-Ga₂O₃ and Zn in GaAs, HSE06 gave only about 12% of that inferred from measurements, and the meta-GGAs about 5%. In our tests on F in ZnO and Al in Si, a cutoff of 620 eV with finer grids moved the meta-GGAs' change of gap, Fermi level and mass by at most 1%. For Al in 54 atoms of Si, a finer k-mesh moved HSE06's by 3%, 1% and under 1%. The array's shape matters. For 147 dopants in two shapes of cell, scaled to one concentration, r²SCAN's change of gap differed by a median of 0.012 eV (28% of it), and for one in ten by over 0.04 eV, or more than its own size. Between two shapes of cell, for 120 donors and acceptors in r²SCAN, the dopant's effect on the Fermi level differed by a median of 0.006 eV (2% of its depth), and for one in ten by over 0.04 eV (9%). Its effect on the mass differed by under 4% of the mass for nine in ten.", "HSE06, a screened hybrid": {"k_mesh": "2×2×2, through Γ", "spin": "It was run without spin.", "outcome": "Each dopant gives 1 free hole to the host's valence band, or 6.7×10²⁰ cm⁻³.", "undoped_gap_eV": 1.964, "gap_change_eV": -0.041, "conduction_edge": {"shift_eV": 0.053, "weight_kept_percent": 99, "on_the_dopant_percent": 0.1}, "valence_edge": {"shift_eV": 0.094, "weight_kept_percent": 98, "on_the_dopant_percent": 1.4}, "free_holes": {"with_the_dopant": {"fermi_level_below_the_valence_edge_eV": 0.231, "fermi_level_below_the_conduction_edge_eV": 2.155, "optical_mass_in_electron_masses": 0.392, "unscreened_plasma_energy_eV": 1.54}, "undoped_in_a_uniform_background": {"gap_change_eV": -0.015, "fermi_level_below_the_valence_edge_eV": 0.234, "optical_mass_in_electron_masses": 0.388, "unscreened_plasma_energy_eV": 1.54}, "undoped_with_rigid_bands": {"fermi_level_below_the_valence_edge_eV": 0.228, "optical_mass_in_electron_masses": 0.392, "unscreened_plasma_energy_eV": 1.54, "states_at_the_fermi_level_per_eV_cm3": 4.5e+21}}, "band_at_the_fermi_surface": {"slope_over_the_undoped_band's": 1.0, "at_each_pair_of_k_points": [1.0, 1.0, 1.0, 1.0], "with_only_the_seven_nearest_put_down_to_the_array": 1.0, "with_the_array's_own_slowing": 0.99, "weight_kept_percent": 98, "on_the_dopant_percent": 1.5, "mostly_in_its_shell": "p", "on_the_replaced_atom_when_undoped_percent": 0.9}, "scattering_potential_for_holes_eV_ang3": 16.0}, "r²SCAN, a meta-GGA": {"k_mesh": "6×6×6, through Γ", "spin": "It was run without spin.", "outcome": "Each dopant gives 1 free hole to the host's valence band, or 6.7×10²⁰ cm⁻³.", "undoped_gap_eV": 1.412, "gap_change_eV": -0.016, "conduction_edge": {"shift_eV": 0.051, "weight_kept_percent": 99, "on_the_dopant_percent": 0.1}, "valence_edge": {"shift_eV": 0.067, "weight_kept_percent": 98, "on_the_dopant_percent": 1.4}, "free_holes": {"with_the_dopant": {"fermi_level_below_the_valence_edge_eV": 0.226, "fermi_level_below_the_conduction_edge_eV": 1.622, "optical_mass_in_electron_masses": 0.392, "unscreened_plasma_energy_eV": 1.54}, "undoped_in_a_uniform_background": {"gap_change_eV": 0.01, "fermi_level_below_the_valence_edge_eV": 0.229, "optical_mass_in_electron_masses": 0.389, "unscreened_plasma_energy_eV": 1.54}, "undoped_with_rigid_bands": {"fermi_level_below_the_valence_edge_eV": 0.229, "optical_mass_in_electron_masses": 0.388, "unscreened_plasma_energy_eV": 1.54, "states_at_the_fermi_level_per_eV_cm3": 4.5e+21}, "rigid_bands'_change_with_spin_orbit_coupling": {"fermi_level's_depth_eV": 0.013, "optical_mass_percent": 2}}, "band_at_the_fermi_surface": {"slope_over_the_undoped_band's": 0.99, "at_each_pair_of_k_points": [0.99, 0.99, 0.99, 0.99], "with_only_the_seven_nearest_put_down_to_the_array": 0.99, "with_the_array's_own_slowing": 0.98, "weight_kept_percent": 98, "on_the_dopant_percent": 1.5, "mostly_in_its_shell": "p", "on_the_replaced_atom_when_undoped_percent": 0.9}, "scattering_potential_for_holes_eV_ang3": 15.0}, "TASK, a meta-GGA made for band gaps": {"k_mesh": "6×6×6, through Γ", "spin": "It was run without spin.", "outcome": "Each dopant gives 1 free hole to the host's valence band, or 6.7×10²⁰ cm⁻³.", "undoped_gap_eV": 1.481, "gap_change_eV": -0.014, "conduction_edge": {"shift_eV": 0.051, "weight_kept_percent": 99, "on_the_dopant_percent": 0.1}, "valence_edge": {"shift_eV": 0.065, "weight_kept_percent": 99, "on_the_dopant_percent": 1.4}, "free_holes": {"with_the_dopant": {"fermi_level_below_the_valence_edge_eV": 0.257, "fermi_level_below_the_conduction_edge_eV": 1.724, "optical_mass_in_electron_masses": 0.35, "unscreened_plasma_energy_eV": 1.62}, "undoped_in_a_uniform_background": {"gap_change_eV": 0.01, "fermi_level_below_the_valence_edge_eV": 0.26, "optical_mass_in_electron_masses": 0.348, "unscreened_plasma_energy_eV": 1.63}, "undoped_with_rigid_bands": {"fermi_level_below_the_valence_edge_eV": 0.26, "optical_mass_in_electron_masses": 0.348, "unscreened_plasma_energy_eV": 1.63, "states_at_the_fermi_level_per_eV_cm3": 4e+21}}, "band_at_the_fermi_surface": {"slope_over_the_undoped_band's": 0.99, "at_each_pair_of_k_points": [0.99, 0.99, 0.99, 1.0], "with_only_the_seven_nearest_put_down_to_the_array": 0.99, "with_the_array's_own_slowing": 0.98, "weight_kept_percent": 98, "on_the_dopant_percent": 1.4, "mostly_in_its_shell": "p", "on_the_replaced_atom_when_undoped_percent": 0.9}, "scattering_potential_for_holes_eV_ang3": 15.0}, "LAK, a meta-GGA made for gaps and bonding": {"k_mesh": "6×6×6, through Γ", "spin": "It was run without spin.", "outcome": "Each dopant gives 1 free hole to the host's valence band, or 6.7×10²⁰ cm⁻³.", "undoped_gap_eV": 1.77, "gap_change_eV": -0.018, "conduction_edge": {"shift_eV": 0.052, "weight_kept_percent": 99, "on_the_dopant_percent": 0.1}, "valence_edge": {"shift_eV": 0.07, "weight_kept_percent": 98, "on_the_dopant_percent": 1.5}, "free_holes": {"with_the_dopant": {"fermi_level_below_the_valence_edge_eV": 0.228, "fermi_level_below_the_conduction_edge_eV": 1.98, "optical_mass_in_electron_masses": 0.396, "unscreened_plasma_energy_eV": 1.53}, "undoped_in_a_uniform_background": {"gap_change_eV": 0.01, "fermi_level_below_the_valence_edge_eV": 0.231, "optical_mass_in_electron_masses": 0.393, "unscreened_plasma_energy_eV": 1.53}, "undoped_with_rigid_bands": {"fermi_level_below_the_valence_edge_eV": 0.231, "optical_mass_in_electron_masses": 0.392, "unscreened_plasma_energy_eV": 1.53, "states_at_the_fermi_level_per_eV_cm3": 4.5e+21}}, "band_at_the_fermi_surface": {"slope_over_the_undoped_band's": 0.99, "at_each_pair_of_k_points": [0.99, 0.99, 0.99, 0.99], "with_only_the_seven_nearest_put_down_to_the_array": 0.99, "with_the_array's_own_slowing": 0.98, "weight_kept_percent": 98, "on_the_dopant_percent": 1.5, "mostly_in_its_shell": "p", "on_the_replaced_atom_when_undoped_percent": 0.9}, "scattering_potential_for_holes_eV_ang3": 16.0}, "agreement": "The methods agree on the number of free carriers. At the undoped lattice the gap narrows in HSE06, r²SCAN, TASK and LAK. Against the rigid bands', the optical mass changes by no more than 8% in HSE06, r²SCAN, TASK and LAK."}, "run_times": ["PBEsol relaxation of a doped cell in VASP, 6 runs (64 atoms): 204 to 337 s each on 8 vCPUs (AMD EPYC).", "r²SCAN relaxation of a doped cell in VASP (64 atoms): 278 s on 16 vCPUs (Intel Xeon).", "r²SCAN relaxation of a doped cell in VASP, 2 runs (64 to 128 atoms): 479 to 687 s each on 32 vCPUs (AMD EPYC).", "r²SCAN bands of the doped cell in VASP (128 atoms): 1,541 s on 32 vCPUs (Intel Xeon).", "r²SCAN stress of the doped cell in VASP (128 atoms): 2,063 s on 32 vCPUs (Intel Xeon).", "r²SCAN stress of the undoped cell in VASP (128 atoms): 1,756 s on 32 vCPUs (Intel Xeon).", "r²SCAN bands of the undoped cell in VASP (128 atoms): 1,998 s on 32 vCPUs (AMD EPYC).", "r²SCAN bands of the undoped cell with carriers in a uniform background in VASP (128 atoms): 2,302 s on 32 vCPUs (AMD EPYC).", "TASK bands of the doped cell in VASP (128 atoms): 2,246 s on 32 vCPUs (Intel Xeon).", "TASK bands of the undoped cell in VASP (128 atoms): 1,751 s on 32 vCPUs (AMD EPYC).", "TASK bands of the undoped cell with carriers in a uniform background in VASP (128 atoms): 1,065 s on 32 vCPUs (AMD EPYC).", "LAK bands of the doped cell in VASP (128 atoms): 1,462 s on 32 vCPUs (Intel Xeon).", "LAK bands of the undoped cell in VASP (128 atoms): 4,374 s on 32 vCPUs (AMD EPYC).", "LAK bands of the undoped cell with carriers in a uniform background in VASP (128 atoms): 1,786 s on 32 vCPUs (AMD EPYC).", "HSE06 bands of the doped cell in VASP (128 atoms): 12,420 s on 32 vCPUs (AMD EPYC).", "HSE06 bands of the undoped cell in VASP (128 atoms): 12,039 s on 32 vCPUs (AMD EPYC).", "HSE06 bands of the undoped cell with carriers in a uniform background in VASP (128 atoms): 13,891 s on 32 vCPUs (AMD EPYC)."]}